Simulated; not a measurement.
{"formula": "SiAsTe3", "space_group": "R-3", "property": "vacancy", "of": {"defect": "As vacancy", "charge": 0}, "method": {"name": "r²SCAN+rVV10 supercell, relaxed in a fixed cell", "program": "dft", "known_error": "In 25 pure metals the vacancy's energy was 0.3 eV from the measured one on average and up to 1.1 eV off, and five vacancies other than O's in compounds with a gap were 0.2 to 1.1 eV too low; no alloy or metallic compound was checked, and of magnetic compounds only two oxides, whose O vacancies were 0.3 and 0.9 eV too high."}, "notes": ["It is in a supercell of 70 atoms that repeats every 12.8 Å.", "In the compound the chemical potential of As is at most its element's, and wherever it is lower, the vacancy costs less by as much.", "This functional tends to spread holes that may really be localised, with a distortion and a deep level, and no starting structure was made to localise a single one.", "Only the neutral defect was calculated, though in a crystal with a gap a charged one may cost less.", "The values leave out spin–orbit coupling.", "The remaining notes are on the crystal's structure and ground state.", "Without spin–orbit coupling, a narrow gap in r²SCAN+rVV10 of a compound of Sb, Te, Hg or Tl can be too wide as well as too narrow.", "With spin–orbit coupling a gap in r²SCAN+rVV10 is usually too narrow, so it needn't be nearer the real one than the gap without."], "structure": {"cell": {"a": 6.964, "c": 21.235}, "sites": [["Si", "6c", 0, 0, 0.0537], ["As", "6c", 0, 0, 0.3317], ["Te", "18f", 0.0026, 0.3488, 0.9127]], "relaxed_in": "r²SCAN+rVV10", "starting_structure": "a guess, made by putting other elements into another crystal's structure, and relaxing or resizing it with learned potentials"}, "values": {"formation_energy_with_its_atom_put_in_its_element_eV": 0.89, "the_same_with_no_atom_moved_eV": 1.39, "element_as": "grey As (space group R-3m)", "change_of_net_moment_muB": null}, "ground_state": {"method": "r²SCAN+rVV10", "program": "dft", "energy_above_hull_meV_per_atom": 2, "magnetic_order": "none"}, "notes_on_the_results": {"notes": ["Relaxing moves the nearest atoms: 6 Te by 0.02 Å inwards on average.", "It has no moment in this cell, where both spins share an odd number of electrons equally, though a lone vacancy would have at least one unpaired. The crystal's gap in r²SCAN+rVV10 is 0.78 eV, and the vacancy leaves 3.0 holes in the valence band or near it. Its filled levels lie in the valence band or near it, so any electrons that it frees lie that low, which doesn't rule out a deep donor. Electrons or holes crowd the band of so small a cell, and an estimate of that, 0.37 eV, has been taken off the energy. Even so, the vacancy's energy can lie 0.5 eV from a lone one's.", "A learned potential (PET-OMat) gave DFT its first guess, and found no other low minimum by pushing the atoms around this vacancy."]}, "run_times": {"this_property": ["The learned potential PET-OMat, relaxations of a supercell with a vacancy (69 atoms, 1 defect position): 39 s on 16 vCPUs (AMD EPYC).", "r²SCAN+rVV10 relaxation in a fixed cell, 2 runs (2×2×2 k-mesh): 49 s (69 atoms, 5 steps) and 52 s (70 atoms, 7 steps) on 16 vCPUs (AMD EPYC).", "r²SCAN+rVV10 single point, 5 runs: from 8 s (10 atoms, 189 k-points) to 55 s (69 atoms, 3×3×3 k-mesh) on 16 vCPUs (AMD EPYC), summing to 3.1 min.", "r²SCAN+rVV10 single point (10 atoms, 56 k-points): 9 s on 4 vCPUs (AMD EPYC).", "Together these used 88 vCPU-minutes.", "Its runs, timed or not, include those on the perfect crystal, but not any shared ones behind its element's energy."]}}